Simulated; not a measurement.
{"step": "Si–H → bare Si + H on a nearby anion, in a cell of charge +1", "site": "a dangling bond on Si, backed by three Si", "place": "0.8 Å into the Si₀.₇₅Ge₀.₂₅ from interface 2, strained Si₀.₇₅Ge₀.₂₅(001) under SiO₂", "stack": "SiO₂ on strained Si₀.₇₅Ge₀.₂₅(001)", "series": ["H that leaves one passivated site, to end on a nearby anion (at H110, a dangling bond on Si, backed by three Si) in a stack of SiO₂ on strained Si₀.₇₅Ge₀.₂₅(001), by the charge", "the step X–H → bare X + H on a nearby anion, in a cell of charge +1 (X is the site's own atom), at the dangling bonds in a stack of SiO₂ on strained Si₀.₇₅Ge₀.₂₅(001)"], "model": "The clean cell has 208 atoms and is 10.9 × 10.9 Å in the plane. It repeats 18 Å of Si₀.₇₅Ge₀.₂₅ and 12 Å of amorphous SiO₂, with no vacuum. In the plane the Si₀.₇₅Ge₀.₂₅ has r²SCAN's lattice constant of Si (a = 5.444 Å). The alloy is ordered, but its atoms that bond to the film's anions are all Si, and so are those that bear H. Its band edges are those of a 16-atom cell of another order, which in r²SCAN lay within 0.06 eV (about 10% of the gap) of the mean of six random 64-atom ones. The film is one small, fully bonded network of about 2.2 g/cm³, which stands in for the glass. The channel's atoms with one, two and three bonds to O number 2, 5 and 2 at interface 1, and 2, 5 and 0 at interface 2. The cell has the bonds of a model of SiO₂ on Si(001). That is one of 48 networks that were annealed by switching bonds under a model of springs, with six H atoms on chosen sorts of site. The learned potential PET-MAD relaxed the lowest, and r²SCAN chose among eight for a low energy, a clean gap, a small field in the channel and a usual density. The cell was aged until 47 anneals and pushes with PET-MAD proposed nothing that r²SCAN put 0.01 eV lower. r²SCAN then relaxed its atoms and its period. A real interface has many local structures, and this is only one. The disorder of so small a cell leaves a built-in field of about 0.5 V/nm in the film, in HSE06, which shifts its levels with depth. The alloy's order has two planes of pure Si and two of half Ge in turn, which a trend with depth will follow. The three planes beside interface 2 have no Ge.", "method": "Plane-wave PAW DFT in our DFT code, with waves that fade out about a cutoff of 510 eV and end at 561, the one k-point (¼, ¼, ¼) and 0.01 eV of Gaussian smearing. A model of springs sketched routes for this step, with its possible partners and the sides from which they meet. A learned potential followed those, and proposed 4 routes. The meta-GGA r²SCAN took a single point at each one's top, and relaxed the ends of the lowest 3, with all atoms free in a fixed lattice. It ran a climbing-image nudged elastic band of five inner images on 1 of them. The screened hybrid HSE06 then relaxed that route's ends and band again. The values in the double range-separated hybrid HISS are single points on HSE06's structures. A charge's periodic images are removed by this study's own solution of Komsa and Pasquarello's model for layered dielectrics. A band edge is the bulk's in the same functional, lined up by the potential in its layer. Every functional's start, top and end were solved with a search for lower electronic states. This is one step at one site of one model, and another mechanism can be lower. The energies have no vibrations, tunnelling or temperature.", "known_errors": "Against 10 measured activation energies of H₂'s reaction with dangling bonds and of the H's loss, with zero-point terms, HSE06 was 0.35 eV off on average (16% of their size). That missed our marks, but beat predicting no change between like cases. The others' mean misses were: HISS 0.36 eV (17%), r²SCAN 0.39 eV (18%). At the Si and Ge of a channel, its barriers counted from H₂ in the gas were on average 0.33 eV too low (21%), and its energies to free an H atom 0.48 eV too high (18%). Some of the measured barriers count from H₂ dissolved in the oxide, which could move that first error by 0.1 eV (6%) either way. Those are all in Si, SiGe, SiC or SiO₂, and no other material's, passivant's or step's energy was checked. In 162 cases drawn at random, a wider search from another seed found a top over 0.1 eV lower in r²SCAN for 11, by up to 1.05 eV (65% of its barrier). In 124 cases, VASP's r²SCAN barrier on the same structures differed by 0.01 eV on average (0.9%).", "notes": ["In HSE06, HISS and r²SCAN the start has a hole in the stack's own bands, or on atoms further from the site. Its energy then may depend on this thin cell, so no barrier or reaction energy uses it.", "In HSE06 and HISS the top has a hole in the stack's own bands, or on atoms further from the site. Its energy then may depend on this thin cell, so no barrier or reaction energy uses it."], "conventions": "The reaction energy is the end's less the start's. Each is this route's own local minimum, with the reactants or the products side by side, and their lowest form can lie well under it. Atoms keep their numbers in the clean stack, but for added ones and the site's own H, which follow those, and z runs across the layers. Each near atom is given in one periodic image, so a bond may cross the cell's edge. An IAO charge is an atom's charge in our DFT code's intrinsic atomic orbitals. This thin cell's gap is wider than the bulk's, so it can hold a carrier on atoms that it would leave in a thick layer.", "bonds_in_HSE06": {"broken": ["Si7–H209"], "formed": ["O175–H209"]}, "reverse_barrier_eV": {"r²SCAN": 0.0}, "eV over the neutral passivated site alone and a hole at the valence edge of Si₀.₇₅Ge₀.₂₅": {"top": {"r²SCAN": 2.42}, "end": {"HSE06": 2.18, "HISS": 2.13, "r²SCAN": 2.42}}, "paths": {"HSE06": {"distance_along_it_angstrom": [0.0, 0.41, 0.81, 1.26, 2.07, 2.45, 2.59], "uncorrected_energy_eV": [0.0, 0.05, 0.24, 0.67, 2.06, 1.81, 1.8], "lengths_angstrom": {"Si7–H209": [1.48, 1.47, 1.47, 1.47, 2.03, 2.3, 2.35], "O175–H209": [2.76, 2.54, 2.24, 1.91, 1.07, 0.99, 0.99]}}, "r²SCAN": {"distance_along_it_angstrom": [0.0, 0.38, 0.89, 1.33, 1.75, 2.18, 2.51], "uncorrected_energy_eV": [0.0, 0.04, 0.32, 0.78, 1.54, 2.11, 2.04], "lengths_angstrom": {"Si7–H209": [1.48, 1.47, 1.46, 1.47, 1.63, 2.1, 2.32], "O175–H209": [2.77, 2.56, 2.18, 1.86, 1.48, 1.05, 1.0]}}}, "hydrogen's_vibrations_in_r²SCAN": {"moving_atoms_with_all_others_held": ["H209"], "harmonic_modes_per_cm": {"start": [565, 659, 2211], "top": [588, 914, 1942], "end": [424, 1120, 2894]}, "note": "The top's unstable mode needs atoms that are held here, so it isn't among these, and the top's zero-point term keeps a mode too many.", "zero_point_energy_to_add_eV": {"barrier": {"H": 0.0, "D": 0.0}, "reverse_barrier": {"H": -0.062, "D": -0.044}, "reaction_energy": {"H": 0.062, "D": 0.044}}}, "electrons_in_HSE06": {"gap of Si₀.₇₅Ge₀.₂₅, eV": 0.91, "start": {"iao_charges": {"H209": -0.06, "Si7": 0.11, "O175": -0.91}, "hirshfeld_spins": {"Ge25": 0.02, "Si22": 0.02, "Ge31": 0.02, "Ge33": 0.02}}, "top": {"iao_charges": {"H209": 0.32, "Si7": -0.3, "O175": -0.76}, "hirshfeld_spins": {"Si7": 0.11, "Si15": 0.03, "Si23": 0.02, "Ge29": 0.02}}, "end": {"iao_charges": {"H209": 0.39, "Si7": -0.13, "O175": -0.74}, "hirshfeld_spins": {"Si7": 0.51}, "localised orbitals over the valence edge of Si₀.₇₅Ge₀.₂₅": [{"eV": 0.29, "spin": "down", "filling": 0.0, "largest_shares": {"Si7": 0.36, "H209": 0.07}}]}}, "ends_in_HSE06": {"start": [{"atom": "H209", "bonds_angstrom": {"Si7": 1.478}}, {"atom": "Si7", "bonds_angstrom": {"H209": 1.478, "Si15": 2.362, "Si16": 2.375, "Si8": 2.419}, "bond_angles_degrees": [103.8, 107.8, 108.0, 108.1, 112.9, 115.8]}, {"atom": "O175", "bonds_angstrom": {"Si128": 1.632, "Si2": 1.646}, "bond_angles_degrees": [132.1]}], "end": [{"atom": "H209", "bonds_angstrom": {"O175": 0.991}}, {"atom": "Si7", "bonds_angstrom": {"Si16": 2.354, "Si15": 2.357, "Si8": 2.415}, "bond_angles_degrees": [110.2, 110.6, 111.3]}, {"atom": "O175", "bonds_angstrom": {"H209": 0.991, "Si128": 1.737, "Si2": 1.831}, "bond_angles_degrees": [111.9, 115.7, 132.3]}]}, "near_atoms_in_HSE06_angstrom": {"start": {"H209": [1.19, 1.16, -0.68], "O175": [-0.75, -0.77, -0.33], "Si7": [1.47, 1.4, 0.75], "Si128": [-0.5, -0.69, -1.94], "Si2": [-1.58, -1.85, 0.6], "O186": [1.08, -0.77, -2.21], "O167": [-1.14, 0.69, -2.5], "Si15": [-0.4, 2.23, 1.92], "Si16": [2.33, -0.45, 1.96], "O181": [-1.23, -1.99, -2.61], "O187": [-2.12, -3.01, -0.43], "Si12": [-3.16, -0.55, 1.83], "Si20": [-1.78, 0.81, 3.23], "Si13": [-0.31, -3.2, 2.03], "O205": [-3.17, 2.22, 0.15], "Si116": [2.45, -0.95, -3.05], "Si133": [-1.96, -3.31, -2.02], "O146": [3.65, -0.11, -2.33], "Si8": [3.16, 3.13, 0.72], "O170": [0.39, 4.04, -2.61], "O185": [3.39, 3.61, -0.85], "Si23": [0.87, 3.58, 3.38], "Si24": [3.71, 0.83, 3.35], "Si11": [4.99, 2.23, 1.95]}, "top, those over 0.1 Å from the start": {"H209": [0.0, 0.0, 0.0], "O175": [-0.67, -0.74, -0.38], "Si7": [1.39, 1.31, 0.69], "Si128": [-0.47, -0.68, -2.09], "O187": [-2.13, -2.89, -0.46], "Si8": [3.08, 3.06, 0.67]}, "end, those over 0.1 Å from the start": {"H209": [-0.19, -0.05, 0.14], "Si7": [1.51, 1.4, 0.88], "Si128": [-0.46, -0.67, -2.06], "Si2": [-1.64, -1.9, 0.72], "O187": [-2.13, -2.91, -0.46]}}, "other_routes_in_r²SCAN": ["Its end relaxed to the start's bonds, or most of the way."], "run_times": ["r²SCAN relaxation in our DFT code (208 atoms): 37 s on 16 vCPUs (AMD EPYC).", "r²SCAN single point with a search for lower states in our DFT code, 4 runs (208 atoms): 97 to 289 s each on 16 vCPUs (AMD EPYC, Intel Xeon).", "sketches of the reaction's routes from a model of springs: 4 s on 2 vCPUs (AMD EPYC).", "searches for saddles and their ends with a learned potential, and not DFT (208 atoms): 13 s on one shared H100.", "r²SCAN single point in our DFT code, 4 runs (208 atoms): 57 to 107 s each on 16 vCPUs (AMD EPYC, AMD EPYC 9755).", "r²SCAN relaxation of a reaction's end in our DFT code, 6 runs (208 atoms): 140 to 389 s each on 16 vCPUs (AMD EPYC, AMD EPYC 9755, Intel Xeon).", "r²SCAN elastic band in our DFT code (208 atoms): 2,007 s on 16 vCPUs (AMD EPYC).", "HSE06 relaxation in our DFT code (208 atoms): 221 s on 16 vCPUs (AMD EPYC).", "HSE06 single point with a search for lower states in our DFT code (208 atoms): 34 s on one H100.", "HSE06 relaxation of a reaction's end in our DFT code, 2 runs (208 atoms): 414 to 613 s each on 16 vCPUs (AMD EPYC, AMD EPYC 9755).", "HSE06 elastic band in our DFT code (208 atoms): 7,748 s on 32 vCPUs (AMD EPYC).", "HSE06 single point with a search for lower states in our DFT code, 3 runs (208 atoms): 540 to 2,072 s each on 32 vCPUs (AMD EPYC, Intel Xeon).", "HISS single point with a search for lower states in our DFT code, 3 runs (208 atoms): 487 to 1,388 s each on 32 vCPUs (AMD EPYC, Intel Xeon).", "HISS single point with a search for lower states in our DFT code (208 atoms): 58 s on one H200.", "r²SCAN displacements of hydrogen in our DFT code, 3 runs (208 atoms): 254 to 1,091 s each on 16 vCPUs (AMD EPYC, Intel Xeon)."]}